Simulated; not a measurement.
{"formula": "Ag3BiF8", "space_group": "P2", "property": "band gap", "method": {"name": "HSE06, without phonons or spin–orbit coupling", "program": "dft", "known_error": "We have no test on such magnets, and in our tests on 44 magnetic insulators of 3d metals HSE06 missed the measured gap by 0.7 eV on average."}, "notes": ["Spin–orbit coupling, which is left out, may narrow or close this gap.", "In our tests on 266 insulators with bismuth, it took 0.45 eV off the gap in the median, and up to 1.7.", "HSE06 with spin–orbit coupling isn't set up here for magnets.", "Coordinates of k are in the reciprocal axes of the conventional cell.", "The remaining notes are on the crystal's structure and ground state.", "Without a U, r²SCAN can turn an insulating oxide or halide with moments into a metal.", "r²SCAN can give a metal moments that are too large, or that the real one lacks, and can choose the wrong order."], "values": {"band_gap_eV": 0.57, "gap_type": "direct", "valence_top_at": "zone-boundary point k = (0, 0.5, 0.5)", "conduction_bottom_at": "zone-boundary point k = (0, 0.5, 0.5)", "least_direct_gap_eV": 0.57, "band_gap_with_spin_orbit_eV": null, "sizes_of_the_largest_moments_within_atomic_spheres_μB": {"Ag": 0.57, "F": 0.2}}, "structure": {"cell": {"a": 5.564, "b": 7.062, "c": 6.303, "beta": 116}, "sites": [["Ag", "1a", 0, 0, 0], ["Ag", "1b", 0, 0.2503, 0.5], ["Ag", "1c", 0.5, 0.4784, 0], ["Bi", "1b", 0, 0.7447, 0.5], ["F", "2e", 0.1918, 0.9987, 0.3849], ["F", "2e", 0.2078, 0.2547, 0.8721], ["F", "2e", 0.2092, 0.7069, 0.9006], ["F", "2e", 0.2695, 0.5131, 0.5404]], "relaxed_in": "r²SCAN", "starting_structure": "a calculated one from the Alexandria database"}, "ground_state": {"method": "r²SCAN", "program": "dft", "energy_above_hull_meV_per_atom": 123, "band_gap_eV": 0.0, "band_gap_with_spin_orbit_eV": 0.0, "magnetic_order": "ferromagnetic"}, "notes_on_the_results": {"notes": ["Both edges belong to the minority spin.", "The structure was relaxed as a metal's, since r²SCAN leaves it no gap.", "The remaining notes are on the crystal's structure and ground state.", "The crystal's relaxation began in space group C222 with 12 atoms in the primitive cell, and didn't keep that symmetry."]}, "run_times": {"this_property": ["HSE06 single point with band energies, 3 runs (12 atoms, 90 k-points, spin-polarised): from 70 s (bands at 5 k-points) to 91 s (bands at 9 k-points) on 16 vCPUs (AMD EPYC), summing to 4.0 min.", "PBEsol+U single point, 2 runs (12 atoms, 12 k-points, spin-polarised): 8 to 9 s each on 4 vCPUs (AMD EPYC).", "PBEsol+U search for the lowest filling of the orbitals (12 atoms, 12 k-points, spin-polarised, light settings): 28 s on 4 vCPUs (AMD EPYC).", "Together these used 67 vCPU-minutes."]}}